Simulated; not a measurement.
{"formula": "MgMn3Pt12", "space_group": "P4/mmm", "property": "electric field gradients and quadrupole couplings", "method": {"name": "r²SCAN", "program": "dft", "known_error": "These runs use the DFT code's usual PAW data, as the ground state did."}, "notes": ["The gradients are for atoms at rest. Vzz is the tensor's principal value of largest size. A coupling is the size of eQVzz/h, for the isotope's tabulated quadrupole moment Q (Stone, IAEA, INDC(NDS)-0833, 2021). A site's number counts its element's sites in the structure's order.", "Spin–orbit coupling is left out, which can move the gradients at and beside Pt. In our tests it moved some heavy elements' by next to nothing, and Bi's in Bi₂Se₃ by over half.", "The gradients are those of the magnetic state, whose order, uneven filling of the orbitals or slight distortion can give a site a gradient or an asymmetry that the structure's symmetry forbids. Where it makes a site's atoms differ, the largest is given. An NQR line leaves out the hyperfine field of that order, which would split it.", "The remaining notes are on the crystal's structure and ground state.", "r²SCAN can give a metal moments that are too large, or that the real one lacks, and can choose the wrong order."], "caution": "Some of these results are doubtful; see the notes after them.", "values": {"sites": {"Mg": {"Vzz_1e21_V_per_m2": 0.05, "asymmetry": 0.0, "isotope": "25Mg", "quadrupole_coupling_size_MHz": 0.257, "highest_NQR_line_MHz": 0.077}, "Mn1": {"Vzz_1e21_V_per_m2": 0.07, "asymmetry": 0.0, "isotope": "55Mn", "quadrupole_coupling_size_MHz": 0.596, "highest_NQR_line_MHz": 0.179}, "Mn2": {"Vzz_1e21_V_per_m2": -0.17, "asymmetry": 0.0, "isotope": "55Mn", "quadrupole_coupling_size_MHz": 1.34, "highest_NQR_line_MHz": 0.401}, "Pt1": {"Vzz_1e21_V_per_m2": -6.41, "asymmetry": 0.0, "Vzz_axis": "along c"}, "Pt2": {"Vzz_1e21_V_per_m2": -2.03, "asymmetry": 0.0, "Vzz_axis": "along c"}, "Pt3": {"Vzz_1e21_V_per_m2": -4.04, "asymmetry": 0.0, "Vzz_axis": "along c"}, "Pt4": {"Vzz_1e21_V_per_m2": -5.26, "asymmetry": 0.02, "Vzz_axis": "at right angles to c"}, "Pt5": {"Vzz_1e21_V_per_m2": -2.79, "asymmetry": 0.24, "Vzz_axis": "at right angles to c"}}}, "structure": {"cell": {"a": 3.911, "c": 15.679}, "sites": [["Mg", "1a", 0, 0, 0], ["Mn", "1b", 0, 0, 0.5], ["Mn", "2g", 0, 0, 0.2505], ["Pt", "1c", 0.5, 0.5, 0], ["Pt", "1d", 0.5, 0.5, 0.5], ["Pt", "2h", 0.5, 0.5, 0.2505], ["Pt", "4i", 0, 0.5, 0.1263], ["Pt", "4i", 0, 0.5, 0.3754]], "relaxed_in": "r²SCAN", "starting_structure": "a calculated one from the Alexandria database"}, "ground_state": {"method": "r²SCAN", "program": "dft", "energy_above_hull_meV_per_atom": 0, "magnetic_order": "ferromagnetic"}, "notes_on_the_results": {"notes": ["By Löwdin's projections in the DFT code, Pt1's d orbitals hold 9.09 electrons, and dxy + dx²−y² − (dxz + dyz)/2 − dz² is +0.15, with z along the axis of Vzz; Pt3's d orbitals hold 9.01 electrons, and dxy + dx²−y² − (dxz + dyz)/2 − dz² is +0.09, with z along the axis of Vzz; Pt4's d orbitals hold 9.05 electrons, and dxy + dx²−y² − (dxz + dyz)/2 − dz² is +0.12, with z along the axis of Vzz. These counts move charge from anions to cations, so they compare only between sites with like neighbours, and to about 0.03 electron. A positive imbalance makes Vzz more positive, but uneven p orbitals, which aren't counted, often outweigh it.", "The gradient at Pt1, Pt2, Pt3, Pt4 and Pt5 is what is left of large parts that cancel.", "At Mg, Mn1 and Mn2, a coarser mesh of k-points may change the gradient by up to a quarter, or by 0.04 × 10²¹ V/m² where it is small.", "We haven't compared a gradient at Pt1, Pt2, Pt3, Pt4 and Pt5 with measurement, so the known error doesn't cover it."]}, "run_times": {"this_property": ["r²SCAN single point with electric field gradients (16 atoms, 768 k-points, spin-polarised): 1.9 min on 16 vCPUs (Intel Xeon).", "r²SCAN single point with electric field gradients on a coarser k-mesh as a check (16 atoms, 392 k-points, spin-polarised): 2.1 min on 4 vCPUs (Intel Xeon).", "r²SCAN single point (16 atoms, 1,152 k-points, spin-polarised): 3.4 min on 16 vCPUs (Intel Xeon).", "Together these used 93 vCPU-minutes."]}}